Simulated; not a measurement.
{"formula": "V3Si", "space_group": "Pm-3n", "property": "magnetic ordering temperature, exchange couplings and magnons", "method": {"name": "r²SCAN linear response, with a classical Monte Carlo", "program": "The DFT code and UppASD 6.0.2"}, "notes": ["The spins are turned slightly, with all the electrons free to relax, and the energy is mapped on E = −Σ J e·e over pairs of unit vectors, so a positive J favours parallel spins.", "The Curie–Weiss temperature is much rougher than an ordering temperature, and can have the wrong sign where couplings compete.", "A coupling's neighbours are the number of such pairs that an atom of its first site has, on average."], "caution": "Some of these results are doubtful; see the notes after them.", "values": {"curie_temperature_K": 18, "mean_field_temperature_K": 28, "curie_weiss_temperature_K": 28, "model_keeps_the_order": true, "magnon_bandwidth_meV": 108, "spin_wave_stiffness_meV_Å2": 662, "exchange_stiffness_pJ_per_m": 3.9, "mean_spins_with_what_they_induce_μB": {"V": 0.25}, "chief_couplings": [{"pair": "V–V", "distance_Å": 2.34, "neighbours": 2, "J_meV": -1.84}, {"pair": "V–V", "distance_Å": 2.86, "neighbours": 8, "J_meV": -0.5}, {"pair": "V–V", "distance_Å": 4.38, "neighbours": 16, "J_meV": 0.15}, {"pair": "V–V", "distance_Å": 4.68, "neighbours": 2, "J_meV": 0.84}, {"pair": "V–V", "distance_Å": 4.68, "neighbours": 4, "J_meV": 0.03}, {"pair": "V–V", "distance_Å": 5.23, "neighbours": 8, "J_meV": 0.26}, {"pair": "V–V", "distance_Å": 5.48, "neighbours": 8, "J_meV": 0.16}, {"pair": "V–V", "distance_Å": 6.4, "neighbours": 16, "J_meV": 0.14}]}, "structure": {"cell": {"a": 4.677}, "sites": [["V", "6c", 0.25, 0, 0.5], ["Si", "2a", 0, 0, 0]], "relaxed_in": "r²SCAN", "starting_structure": "a measured one from the Crystallography Open Database"}, "ground_state": {"method": "r²SCAN", "program": "dft", "energy_above_hull_meV_per_atom": 0, "magnetic_order": "ferromagnetic", "kind_of_order_is_decided_in_this_method": false}, "notes_on_the_results": {"notes": ["No d or f shell in it has a moment of over 0.25 μB, so the model takes the atoms with the largest moments for its spins. Such moments needn't act as rigid spins, so its temperatures may be far off.", "In this calculation it is a metal.", "All of one atom's couplings add up to: V +7.20 meV. The model fades them out between 12 and 24 Å, and each sum is of the faded ones, though the chief couplings are given whole. Couplings that aren't listed change these sums markedly.", "In the model this order is stable against every small turn, so no spiral, canting or other order lies lower.", "Moments this small change their size as they turn, which the model leaves out, so the temperatures may be wrong by a factor of two or more. Couplings that oppose this order cancel 57% of those that favour it. The Monte Carlo's figure is sensitive to errors in that share.", "The magnons are from linear spin-wave theory without anisotropy. The higher magnons would be broadened by the electrons' spin flips. The model holds these small moments at a fixed size, so its magnons may be far off.", "The response is on a k-mesh of 864 points, with a smearing of 0.1 eV.", "A metal's distant couplings converge slowly. In our test on 142 metals of up to 16 atoms, by the force theorem, a k-mesh 1.5 times as fine, with the couplings faded out by 36 Å, changed the mean-field temperature by a median 1%. It changed those stiffnesses and magnon speeds that we would give as values by a median 3%, and one in ten by over 14%, and it reversed the order's stability against small turns in 9 of the metals.", "The remaining notes are on the crystal's structure and ground state.", "The magnetic order is undecided, since the lowest states are too close to rank with confidence. DFT often gives a metal weak moments that the real one lacks, so this one's may not be real."]}, "run_times": {"this_property": ["r²SCAN single point (8 atoms, 128 k-points, spin-polarised, light settings): 8 s on 4 vCPUs (Intel Xeon).", "r²SCAN single point with exchange couplings (8 atoms, 864 k-points, spin-polarised): 12 min on 8 vCPUs (Intel Xeon).", "UppASD, classical Heisenberg Monte Carlo temperature scan with the model's ground state and spin waves (6 spins and 10,332 couplings per cell, supercells of some thousands of spins): 7.7 min on 4 vCPUs (AMD EPYC).", "Together these used 2.2 vCPU-hours."]}}